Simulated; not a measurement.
{"property": "migration barrier of a dopant or an impurity", "host": "Ir", "host_structure": "fcc", "guest": "Pt", "defect": "Pt on a site of Ir, paired with a vacancy of Ir", "definition": "The highest point of the lowest path that was found on which the guest can travel without end in at least one direction, counted from the defect's lowest form (a form is a relaxed local minimum). As for diffusion in equilibrium, the path needn't pass through that form, though a guest that starts there has to get out of it first. Only paths on which the vacancy stays within 3.9 Å of the guest's site count, so the path has any way that the vacancy needs round the guest as well as their exchange. It leaves out the energy to form the vacancy.", "method": "Plane-wave PAW DFT in our DFT code, on the host's r²SCAN lattice, with the supercell fixed and all atoms free. Forms were relaxed from many starts and joined by climbing-image elastic bands, in r²SCAN at 420 eV, in 108 sites with 2×2×2 k-points. In all it took 7 relaxations and 9 bands in r²SCAN. r²SCAN's barrier is from single points on the deciding structures, at 520 eV with 4×4×4 k-points. It has no spin polarisation. There is no zero-point, thermal, spin–orbit or added dispersion term.", "known_errors": "r²SCAN missed 10 measured activation energies of solutes in Cu and Al by 0.23 eV on average (at worst 0.56 too low). No other host was checked. The search can miss a lower form or path. A second one, with other random starts and twice the effort, moved 3 of 97 barriers by over 0.1 eV. VASP, on the same structures, came within 0.02 eV of 18 r²SCAN barriers of closed-shell defects in hosts with a gap, on average, and 0.11 at worst.", "migration_barrier_eV": {"r2SCAN": 2.69}, "r2SCAN_barrier_is_for_travel": "in all three dimensions", "highest_hop_in_which_the_guest_moves": {"top_over_the_lowest_form_eV": {"r2SCAN": 2.03}, "top_over_its_own_lower_end_in_r2SCAN_as_relaxed_eV": 2.29}, "diffusion_by_thermal_vacancies": {"about": "The activation energy is the formation energy, less the binding (positive if they attract), plus the migration barrier, all in r²SCAN.", "r2SCAN_vacancy_formation_eV": 1.58, "r2SCAN_binding_of_the_lowest_pair_eV": 0.16, "r2SCAN_activation_energy_eV": 4.12}, "directions": {"about": "These are r²SCAN's as relaxed, and those by extent count from form A. Directions and planes are in the conventional cell, and stand for their equivalents, which together may span more dimensions than one path does. All but the lowest had a lighter search, and so are upper bounds.", "r2SCAN_barriers_by_extent_of_travel_eV": {"in all three dimensions": 2.87}}, "path": {"about": "Structures and energies here are r²SCAN's as relaxed, before the final single points, and energies count from form A. A letter stands for all of a form's copies by symmetry, and a hop may be taken either way. Up to five of the lowest forms are listed, with those on the path. Other atoms than those named may lie well off their sites.", "forms": {"A": {"r2SCAN_energy_eV": 0.0, "is": "Pt on a site of Ir, with a site of Ir empty 2.7 Å from its own. Nearest to the guest are 11 Ir at 2.69 to 2.82 Å."}, "B": {"r2SCAN_energy_eV": 0.17, "is": "Pt on a site of Ir, with a site of Ir empty 3.8 Å from its own. Nearest to the guest are 12 Ir at 2.73 to 2.75 Å."}}, "hops": [{"hop": 1, "between": ["A", "B"], "largest_moves": "Ir by 2.6 Å", "r2SCAN_energies_along_it_eV": [0.0, 0.56, 2.3, 2.87, 2.58, 1.6, 0.72, 0.17], "is_the_highest": true}, {"hop": 2, "between": ["A", "A"], "largest_moves": "Pt by 2.6 Å", "r2SCAN_energies_along_it_eV": [0.0, 0.58, 1.95, 2.29, 1.88, 0.64, 0.0]}], "a_sequence_of_hops_that_repeats": [1, 1, 2], "at_the_highest_saddle": "Nearest to the guest are 12 Ir at 2.69 to 2.94 Å."}, "r2SCAN_as_relaxed_by_sites_in_the_supercell_eV": {"108": 2.87}, "structures": {"about": "The cells are the host's r²SCAN ones. The atoms are those within 4.5 Å of the guest, in Å from it, as r²SCAN relaxed them. The saddle needn't lie beside the lowest form.", "space_group": "Fm-3m (225)", "conventional_cell_ang": [[3.844, 0.0, 0.0], [0.0, 3.844, 0.0], [0.0, 0.0, 3.844]], "supercell_ang": [[0.0, 0.0, 11.533], [11.533, 0.0, 0.0], [0.0, 11.533, 0.0]], "lowest_form": ["Pt 0.00 0.00 0.00", "Ir -0.03 1.89 1.92", "Ir 1.89 -0.03 1.92", "Ir -0.03 1.89 -1.92", "Ir 1.89 -0.03 -1.92", "Ir 1.88 -1.97 0.00", "Ir -1.97 1.88 0.00", "Ir -0.05 -1.98 -1.93", "Ir -0.05 -1.98 1.93", "Ir -1.98 -0.05 -1.93", "Ir -1.98 -0.05 1.93", "Ir -1.99 -1.99 0.00", "Ir 3.76 -0.03 0.00", "Ir -0.03 3.77 0.00", "Ir -0.05 -0.05 -3.84", "Ir -0.05 -0.05 3.84", "Ir -0.05 -3.89 0.00", "Ir -3.90 -0.05 0.00"], "highest_saddle": ["Pt 0.00 0.00 0.00", "Ir 1.89 -1.92 0.00", "Ir -0.10 1.88 1.94", "Ir -0.10 1.88 -1.94", "Ir 1.81 -0.10 2.05", "Ir 1.81 -0.10 -2.05", "Ir -2.02 1.86 0.00", "Ir -0.10 -2.00 -1.93", "Ir -0.10 -2.00 1.93", "Ir -2.03 -0.07 1.92", "Ir -2.03 -0.07 -1.92", "Ir -2.03 -2.01 0.00", "Ir 2.79 0.94 0.00", "Ir -0.09 3.75 0.00", "Ir -0.12 -0.07 3.85", "Ir -0.12 -0.07 -3.85", "Ir -0.10 -3.90 0.00", "Ir -3.97 -0.08 0.00"]}, "warnings_in_any_run_including_those_set_aside": {"cutoff_below_recommended": "The cutoff of 420 eV is below the recommended 500 eV."}, "run_times": ["a stretch of the search, which is many r²SCAN relaxations and elastic bands, in our DFT code, 2 runs (107 atoms): 2,797 to 6,067 s each on 16 vCPUs (AMD EPYC).", "r²SCAN single point, at the higher cutoff and on the finer mesh, in our DFT code, 5 runs (107 atoms): 286 to 389 s each on 16 vCPUs (AMD EPYC).", "r²SCAN relaxation and single point of a cell without the pair, in our DFT code, 3 runs (107 to 108 atoms): 386 to 623 s each on 16 vCPUs (AMD EPYC)."]}